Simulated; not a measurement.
{"film": "amorphous In–Ga–Sn oxide (In:Ga:Sn = 1:1:1)", "defect": "one added H", "series": "Added H atoms in amorphous In–Ga–Sn oxide (In:Ga:Sn = 1:1:1), from site to site", "method": "Plane-wave PAW DFT in our DFT code, at the one k-point (¼, ¼, ¼) and at the film's own fixed lattice. r²SCAN found the structures, with the middle of a smooth cutoff at 330 eV in the searches and then at 540 eV. HSE06, DD-PBE0 and HISS are single points at those structures, at 510 eV. DD-PBE0 has 1/ε∞ = 0.269 of exact exchange, by the film's calculated ε∞, and HISS is a double range-separated hybrid. An even number of electrons was relaxed without spin, and then tested for a lower magnetic state in r²SCAN, but in the hybrids only at saddles with a narrow gap. \"HSE06, relaxed\" is no single point, but has each structure converged again in HSE06. At each charge DFT relaxed starting structures about the site, and for a full shell that stayed there a learned potential proposed more. The lowest form at the site was taken, which needn't be the lowest in the cell. Where hops were searched, it then settled, step by step, into any lower minimum that it reaches with its electrons kept, either over less than 0.2 eV or, if that minimum is no hop away, by a way no higher than its lowest hop. Values are for the settled form unless they say otherwise. H was searched throughout one sphere, of radius 3.5 Å about an O, so its forms lie at different places. At +1 it's a hydroxyl. At −1 it was searched as H⁻ on metal, and separately as a hydroxyl beside two electrons that metals trap within 4.2 Å of the H, and a level takes the lower of those in each method unless it says otherwise. That second search mostly began by drawing two metals together as the O between them made way, or by making room for a lone pair on any Sn, Sb or Ge. It had no learned potential, hops or settling, so how fast its form arises is unknown, and charge 0 wasn't started from it. A formation energy has the Fermi level at the conduction edge, counts O from ½O₂ and H from ½H₂ at rest, and has Kumagai and Oba's correction for a charge's images. A level (q/q′) is the Fermi level at which those charges tie. Levels are counted from the same method's conduction edge in the perfect cell, with its atoms at rest, so a negative one is in the gap and a positive one in the band. That edge is at Γ, from a 2×2×2 mesh. Electrons that spread over more than a quarter of the atoms are the band's, and give no value. Atoms' shares and charges, lengths and harmonic wavenumbers are r²SCAN's. A free energy adds the ideal gas and three modes for each atom that comes or goes, and no other change in the film's vibrations or edges. To see whether the glass itself had relaxed, each full shell's form was undone, with any missing O put back in the best of up to 25 holes. A form one hop away wasn't, and may include such a gain. It's the end of one of the lowest few hops, and others may end lower. A metal counts as bonded to O and to H within 2.65 and 2.45 Å for In, 2.35 and 2.2 Å for Ga and 2.6 and 2.35 Å for Sn. A bond to O is broken or made if it passes that by 0.15 Å on both sides. Coordinates are in Å from the O, the vacant site, the H or the middle of two H.", "film's_making": "The film is modelled by 6 cubic and periodic cells of 152 atoms, with no surface and no hydrogen of their own. They're fully oxidised (In at +3, Ga at +3, Sn at +4), so no cation dopes them, and they have no carriers. A learned potential cooled each from a melt, at 30 K/ps from 1,900 to 700 K, at no pressure. Its cations began mixed at random, and cells so small can't show whether they would separate. r²SCAN relaxed the cells to zero pressure, though a cube keeps a shear stress, mostly of 1 to 2 GPa, and aged them: it put a vacancy (neutral, and +2) or a proton at each O, or a hydride beside each metal atom, relaxed, undid that and relaxed again, and kept forms that were over 0.04 eV lower with no O–O or metal–metal bond. A wider search can still find lower ones. A sputtered or ALD film isn't made so, and its structure may differ.", "known_errors": "A random sample of defects was repeated, across some tens of amorphous oxides of In or Sn with various other cations. At the same structures, 34 r²SCAN levels differed in VASP by 0.03 eV, and 70 formation energies by 0.05 (root mean squares; 2 and 4% of the gap). From each method's conduction edge, 136 levels lay on average 0.53 eV higher in r²SCAN than in the RPA with G₀W₀'s edge, and 0.38 higher in HSE06 (20 and 14% of G₀W₀'s gap). DD-PBE0's and HISS's differed from the RPA's by 2 and 4% of it (root mean squares), though their gaps are 19 and 23% wider. None of those was a one-electron level, or that of a hydroxyl's own search. At 16 sites in ten oxides with other cations than In, Ga and Zn, about 50% more starts were added to r²SCAN's search for a hydroxyl at −1. Fourteen kept their energy within 0.05 eV. One came out 0.09 eV higher, and one 0.74 lower, which lowers its level by about a third of r²SCAN's gap. The following tests are of the same methods in amorphous In–Ga–Zn oxides. At 34 sites r²SCAN's search was repeated with twice the effort and another seed. Of their 60 forms, 49 kept their energy within 0.05 eV. Seven came out lower, by up to 0.4 eV (about 30% of r²SCAN's gap), and four higher, by up to 0.75. Forms in five compositions were relaxed again in cells eight times as large, in r²SCAN at the lower cutoff and with no new search. Some bare vacancies then gave their electrons to the band, and fell by 0.4 to 1.5 eV (30% of r²SCAN's gap or more), so the small cell can hold forms that a film wouldn't. They were all three neutral ones whose filled level lay within 0.3 eV of the conduction edge, three of 13 from there to 0.7, and seven of nine at +1 within 0.6, but none of 13 deeper forms. With electrons kept at the defect, 39 levels moved by 0.05 eV (root mean square; 4% of that gap), and 81 formation energies by 0.06, but 20 others, in which more than five atoms move over 0.5 Å, by 0.18 (15%). Those tests were made before the hydroxyl was searched at −1. With about twice the starts its energy stayed within 0.05 eV at 17 of 24 sites, fell at six, by up to 0.3 eV (about 25% of r²SCAN's gap), and rose at one, by 0.4. A site then also starts from the whole cell's other minima, which lowered about one in eight, by a median of 0.3 eV and up to 1.2. Others may be missed by as much. In cells eight times as large, 20 forms with two electrons trapped beside one H were relaxed again too. Five of the nine whose filled level lay over r²SCAN's conduction edge or within 0.3 eV of it gave them to the band, but none of 11 deeper ones. With their electrons kept, their levels moved by 0.05 eV (root mean square; 3% of r²SCAN's gap). With the hydroxyl, 13 r²SCAN levels differed in VASP by 0.02 eV (2% of the gap), and 11 lay on average 0.57 eV over the RPA's, HSE06's 0.36 over, DD-PBE0's 0.04 under and HISS's 0.06 over (19, 12, 1 and 2% of G₀W₀'s gap). The correction for images puts its whole charge at the H, which by a model of two point charges lowers its level by about 0.02 eV.", "lab_check": "Nothing that this method gives for defects in this film has been checked against measurements. Against six measured amorphous oxides with Sn or Mg, HSE06's gaps were on average 31% too narrow, and HISS's and DD-PBE0's 12 and 15% off (root mean squares). What follows is of the same method in oxides of In, Ga and Zn alone. We found no measured thermodynamic level or formation energy of this defect in an amorphous film, so those and their trends with composition are unchecked. r²SCAN and HSE06 make H a shallow donor in crystalline ZnO, In₂O₃ and β-Ga₂O₃, as H or muonium is observed to be, while DD-PBE0 and HISS put its (+1/−1) level 0.3 eV under β-Ga₂O₃'s conduction edge. In dense amorphous InGaZnO₄ each method makes the lowest H⁺ stabler than the lowest H⁻ up to the conduction edge, in all eight cells, and in HSE06 no neutral atom was stable at any of 58 sites, as measured carriers and muons imply. A hydroxyl beside two trapped electrons, which was searched after that check, is stabler than the cell's lowest H⁺ at the edge in one of them in DD-PBE0 and HISS, and in none in r²SCAN or HSE06. With no bar set, H⁻'s filled level there (at the 50 or so sites where it stood out from the valence band) was on average 27% shallower in HSE06 than a measured state that grows with H but may be OH's, and 3 to 6% deeper in HISS and DD-PBE0. Five of hydrogen's harmonic wavenumbers in crystalline ZnO and In₂O₃ were 5.3% from measured ones in r²SCAN (root mean square, with the stretches' anharmonicity taken out), which just misses our bar of 5%. HSE06's gap of amorphous InGaZnO₄ is 21% under measured ones, and DD-PBE0's and HISS's are 8 to 9% over.", "cell": {"atoms": "In19 Ga19 Sn19 O95", "side_Å": 12.48, "film's_density_g/cm³": 6.24}, "site": "cell 3, site 92, an O that was chosen at random, apart from its cell's others", "cell's_gap_eV": {"r²SCAN": 1.54, "HSE06": 2.57, "DD-PBE0": 3.46, "HISS": 3.57, "HSE06, relaxed": 2.61}, "calculated_static_permittivity_in_the_correction": 13.7, "charges": [{"charge": "+1", "starting_structures": "60, of which 12 went to another place or bonding", "hydrogen_is": "a hydroxyl", "hydrogen": [{"nearest_O_Å": 0.976, "next_O_Å": 2.06, "between_those_O_Å": 3.01, "nearest_O's_metals": "Ga at 1.95 Å (4 O), Sn at 2.19 Å (6 O)", "Bader_charge_e": 0.6}], "from_the_chosen_site_Å": 1.34, "film's_change": {"furthest_move": "O by 0.79 Å", "move_over_0.5_Å": "2 O and 1 In", "bonds_broken": "3 In–O and 1 Sn–O", "bonds_made": "2 In–O, 2 Ga–O and 1 Sn–O"}, "atoms_within_3.5_Å_xyz": "H 0.00 0.00 0.00; O 0.81 0.53 0.14; O -1.46 -1.21 -0.82; Ga 0.14 2.34 0.45; O -1.57 1.72 0.63; Ga -0.02 -1.65 -1.95; O -0.39 -0.30 2.61; O 1.43 -0.53 -2.21; Sn 1.53 0.40 2.20; O -0.79 1.62 -2.57; O 1.69 -1.62 2.13; O 0.84 -3.01 -0.78; Sn -2.09 0.77 2.35; Sn 1.21 1.70 -2.48; O 0.95 2.38 2.09; O 0.80 3.17 -1.00; Sn -2.34 -2.49 0.57; O -3.01 -0.80 1.56", "H's_wavenumbers_cm⁻¹": [3546, 950, 910], "formation_energy_eV": {"r²SCAN": -1.01, "HSE06": -0.76, "DD-PBE0": -0.36, "HISS": -0.17, "HSE06, relaxed": -0.72}, "of_which_the_images'_correction_in_r²SCAN_eV": 0.11}, {"charge": "0", "searched_without": "any start from the hydroxyl beside trapped electrons, which with one electron may be a form too, and the lowest", "starting_structures": "2, of which 2 gave electrons to the conduction band", "no_form": "r²SCAN found none here, and the hybrids weren't tried."}, {"charge": "−1", "searched_as": "H⁻ on metal", "starting_structures": "45, of which 10 went to another place or bonding and 14 gave electrons to the conduction band", "hydrogen_is": "H on metal", "hydrogen": [{"nearest_O_Å": 2.189, "its_metals": "Ga at 1.57 Å (4 O), In at 2.26 Å (5 O)", "Bader_charge_e": -0.43}], "from_the_chosen_site_Å": 2.93, "film's_change": {"furthest_move": "O by 0.76 Å", "move_over_0.5_Å": "3 O"}, "atoms_within_3.5_Å_xyz": "H 0.00 0.00 0.00; Ga 1.18 0.87 -0.55; O 0.31 -2.07 0.63; In -0.88 1.39 1.55; O -0.03 2.39 -0.15; O -2.20 -0.27 1.23; O 2.39 -0.80 -0.68; O 0.46 -0.14 2.61; Ga 1.48 -1.49 1.93; In 0.94 -2.40 -1.28; O -1.99 -1.85 -1.00; O 2.49 1.36 0.77; Ga -2.90 -0.25 -0.46; O 0.22 -1.14 -2.74; Sn -1.62 -2.25 1.07; O -2.23 0.68 -1.86; O 1.24 1.45 -2.34", "H's_wavenumbers_cm⁻¹": [1924, 978, 601], "highest_filled_Kohn–Sham_level_with_over_8%_on_H,_where_near_or_over_the_valence_edge_eV": {"r²SCAN": -0.63, "HSE06": -1.5, "DD-PBE0": -2.36, "HISS": -2.34, "HSE06, relaxed": -1.53}, "formation_energy_eV": {"r²SCAN": 2.23, "HSE06": 2.08, "DD-PBE0": 1.69, "HISS": 1.67, "HSE06, relaxed": 2.04}, "of_which_the_images'_correction_in_r²SCAN_eV": 0.12, "a_lower_form_one_hop_away": {"hop": "H moves among the metals", "barrier_in_r²SCAN_eV": 0.43, "formation_energy_eV": {"r²SCAN": 1.17, "HSE06": 1.08, "DD-PBE0": 0.71, "HISS": 0.79}}, "to_add_for_a_free_energy_eV": {"for its H, against 0.05 bar of H₂": {"100 °C": 0.33}}}, {"charge": "−1", "searched_as": "a hydroxyl beside two trapped electrons", "starting_structures": "138, of which 18 went to another place or bonding, 77 gave electrons to the conduction band and 8 trapped their charge elsewhere in the film. The structure given was relaxed from a minimum of another search in this cell", "hydrogen_is": "a hydroxyl", "hydrogen": [{"nearest_O_Å": 0.978, "next_O_Å": 1.99, "between_those_O_Å": 2.78, "nearest_O's_metals": "Sn at 2.18 Å (6 O), Sn at 2.20 Å (6 O)", "Bader_charge_e": 0.6}], "trapped_electrons": {"of_the_highest_filled_level": "Sn with 4 O has 21% (and gains 0.71 e), Sn with 4 O has 13% (and gains 0.48 e)", "closest_of_those_metals": "Sn–Sn at 3.07 Å, against 3.72 in the perfect film"}, "from_the_chosen_site_Å": 1.26, "film's_change": {"furthest_move": "O by 4.53 Å", "move_over_0.5_Å": "3 O and 2 Ga", "bonds_broken": "1 In–O, 2 Ga–O and 2 Sn–O", "bonds_made": "2 In–O, 2 Ga–O and 1 Sn–O"}, "atoms_within_3.5_Å_xyz": "H 0.00 0.00 0.00; O 0.97 -0.04 -0.09; O -1.33 1.31 0.68; O -1.46 -1.74 -0.90; Sn 1.46 -0.04 2.03; Sn 1.32 1.15 -1.91; O -0.47 -0.77 2.43; O -0.60 1.03 -2.55; Ga 0.07 -2.06 -1.99; Ga -0.14 2.78 0.89; O 0.85 2.76 -0.74; O 1.03 1.90 2.13; In -2.32 1.66 -1.15; O 1.47 -0.96 -2.56; Sn -2.22 0.42 2.36; O 1.70 -2.11 2.01", "H's_wavenumbers_cm⁻¹": [3521, 1139, 506], "trapped_electrons'_Kohn–Sham_level_eV": {"r²SCAN": -0.53, "HSE06": -1.1, "DD-PBE0": -1.9, "HISS": -1.66, "HSE06, relaxed": -1.2}, "formation_energy_eV": {"r²SCAN": 0.98, "HSE06": 1.12, "DD-PBE0": 0.82, "HISS": 1.31, "HSE06, relaxed": 1.07}, "of_which_the_images'_correction_in_r²SCAN_eV": 0.05, "to_add_for_a_free_energy_eV": {"for its H, against 0.05 bar of H₂": {"100 °C": 0.43}}, "relaxed_at_+1,_in_r²SCAN_at_the_lower_cutoff": {"over_the_form_given_at_+1_eV": 1.7, "film's_furthest_atom_from_its_first_place_Å": 4.46}}], "level_(+1/−1)_from_the_conduction_edge_eV": {"r²SCAN": 0.99, "HSE06": 0.94, "DD-PBE0": 0.59, "HISS": 0.74, "HSE06, relaxed": 0.89}, "that_level_with_each_form_at_−1_eV": {"searched as H⁻ on metal": {"r²SCAN": 1.62, "HSE06": 1.42, "DD-PBE0": 1.02, "HISS": 0.92, "HSE06, relaxed": 1.38}, "searched as a hydroxyl beside two trapped electrons": {"r²SCAN": 0.99, "HSE06": 0.94, "DD-PBE0": 0.59, "HISS": 0.74, "HSE06, relaxed": 0.89}}, "that_level_with_the_lower_forms_one_hop_away_eV": {"r²SCAN": 0.99, "HSE06": 0.92, "DD-PBE0": 0.53, "HISS": 0.48, "HSE06, relaxed": 0.89}, "stable_charge_at_the_conduction_edge,_before_any_hop": {"r²SCAN": "+1", "HSE06": "+1", "DD-PBE0": "+1", "HISS": "+1", "HSE06, relaxed": "+1"}, "those_methods_agree_on_it": true, "notes": ["At charge +1, the film doesn't go back once the defect is undone, but in r²SCAN stays 0.08 eV over where it began.", "In the second form at −1, the film doesn't go back once the defect is undone, but in r²SCAN stays 1.81 eV over where it began."], "note_on_the_runs": "A run of rough relaxations has up to four, with the time of all and the steps of the longest.", "run_times": ["rough r²SCAN relaxations of a search, in our DFT code, 71 runs (152 to 153 atoms): 72 to 2,377 s each on 4 vCPUs (AMD EPYC, AMD EPYC 9755, Intel Xeon).", "relaxations with a learned potential, and not DFT, 2 runs (153 atoms): 5 to 7 s each on one shared H100.", "r²SCAN relaxation and single point, in our DFT code, 6 runs (152 to 153 atoms): 131 to 521 s each on 8 vCPUs (AMD EPYC, AMD EPYC 9755, Intel Xeon).", "single points in HSE06, DD-PBE0, HISS, with the search for lower states, in our DFT code, 4 runs (152 to 153 atoms): 36 to 81 s each on one H100.", "HSE06 relaxation and single point, in our DFT code, 4 runs (152 to 153 atoms): 22 to 27 s each on one H100.", "r²SCAN force constants by finite differences, in our DFT code, 3 runs (153 atoms): 174 to 283 s each on 8 vCPUs (AMD EPYC).", "the molecule H₂ in each method, in our DFT code (2 atoms): 237 s on 8 vCPUs (Intel Xeon).", "single points in r²SCAN, HSE06, DD-PBE0, HISS, with the search for lower states, in our DFT code (152 atoms): 101 s on one H100.", "single points in HSE06, with the search for lower states, in our DFT code (152 atoms): 36 s on one H100."]}